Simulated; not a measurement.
{"formula": "LiCaPaF8", "space_group": "I-4", "property": "Bader charges", "method": {"name": "r²SCAN, with Bader's analysis of the density", "program": "our DFT code", "known_error": "In our tests on over 100 crystals, our DFT code's and VASP's mean charges of an element differed by 0.01 e in the median, and by about 0.3 e at most, in perchlorates, where our DFT code's match a calculation with all the electrons."}, "notes": ["A Bader charge is not an oxidation state: in a salt it's usually smaller, and in an alloy it also counts how the atoms share the space.", "Our own script averages the atoms' charges, and gives any maximum of the density on a bond between two like atoms of a non-metal or metalloid to those atoms.", "The values leave out spin–orbit coupling.", "The remaining notes are on the crystal's structure and ground state.", "Few compounds of Pa have been made, so a missing competing phase is likelier than usual.", "Where empty 5f levels set the gap, that in r²SCAN can be far narrower than a hybrid functional's, and we haven't tested it against measurement.", "With spin–orbit coupling a gap in r²SCAN is usually too narrow, so it needn't be nearer the real one than the gap without."], "values": {"mean_charges_e": {"Li": 0.92, "Ca": 1.71, "Pa": 3.32, "F": -0.74}, "mean_basin_volumes_Å3": {"Li": 3.2, "Ca": 11.4, "Pa": 14.3, "F": 15.2}}, "structure": {"cell": {"a": 5.262, "c": 10.873}, "sites": [["Li", "2a", 0, 0, 0], ["Ca", "2c", 0, 0.5, 0.25], ["Pa", "2b", 0, 0, 0.5], ["F", "8g", 0.1679, 0.2047, 0.654], ["F", "8g", 0.1733, 0.724, 0.0763]], "relaxed_in": "r²SCAN", "starting_structure": "a calculated one, made by putting other elements into a structure from the Materials Project or the Crystallography Open Database and relaxing it with the learned potential PET-OMat"}, "ground_state": {"method": "r²SCAN", "program": "our DFT code", "energy_above_hull_meV_per_atom": 0, "magnetic_order": "none"}, "run_times": {"this_property": ["Our DFT code, r²SCAN single point with Bader charges (11 atoms, 245 k-points): 23 s on 4 vCPUs (Intel Xeon)."]}}